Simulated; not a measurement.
{"property": "core-level binding energies and their shifts (XPS)", "surface": "bare α-Al₂O₃(0001)", "species": "H2Se (hydrogen selenide), after a reaction on the surface. It is split into HSe (bonded to the surface's Al) and H (bonded to the surface's O). Within the adsorbate 1 Se–H bond opened.", "structure_from": "r²SCAN+rVV10 in our DFT code relaxed it, after a search with a learned potential. That search was for the whole adsorbate and met this product on the way, so other products may lie lower, and the barrier to it wasn't calculated. In that functional it lies at -1.68 eV from the clean slab and the free adsorbate.", "series": ["Core levels of the products of the adsorption of the hydrides of Ge, As, Se and Br on bare α-Al₂O₃(0001), changing the element", "Core levels of the products of the adsorption of the hydrides of group 16 on bare α-Al₂O₃(0001), changing the element", "Core levels of the products of the adsorption of H2Se on bare oxides, changing the oxide", "Core levels of the products of the adsorption of H2Se on α-Al₂O₃(0001), changing how the surface is ended"], "slab": "The slab was cut from the bulk crystal, with 4 Al–O₃–Al layers, of which the lowest is held. Its back is bare and relaxed. Here its cell has 56 Al, 84 O, Se and 2 H in all, on 1.37 nm², which makes 0.73 of the added species per nm².", "definition": "A binding energy is the energy that takes one electron out of that atom's core shell, with the other electrons relaxed and the nuclei held, as in the main line of an X-ray photoelectron spectrum (XPS). It counts from the clean face's vacuum level, with the substrate's own lines held where they are on the clean face, as spectra are aligned in practice. A measured spectrum counts from the sample's Fermi level, and so lies several eV lower, so it's the distances between the lines here, the substrate's included, that compare with one. A shift is this line less the other, so that a positive one is a higher binding energy. Its initial-state part is the change in the depth of the shell's Kohn–Sham level without a hole, and its final-state part is the rest, which is negative where the hole is better screened. Satellites, multiplets and vibrations are left out.", "method": "Plane-wave PAW DFT in VASP 6.6.1, in r²SCAN, HSE06 and PBEsol, all on that one structure, with a cutoff of 450 eV, real-space projectors, Gaussian smearing of 0.05 eV, the Γ point, and the Coulomb kernel cut off across the vacuum. The PAW files are Al_GW, O, Se_GW and H. Each energy is the difference of two self-consistent total energies, with and without the hole (ΔSCF). The hole is spherical and has no spin, and the rest of the core is frozen. The runs have no spin. The electron leaves the slab. Our own classical correction turns the thin slab, with a hole in every cell, into a thick solid with one hole. It treats the hole as a charge in a layered dielectric (after Komsa and Pasquarello, Phys. Rev. Lett. 110, 095505, 2013), whose permittivity is the slab's own answer to a field in r²SCAN. With a hole the bands' fillings are held, with few or no empty bands, so VASP's warnings of too few bands and of their order are expected. The energy is minimised until a step gains under 3 meV, or for at most 16 steps (twice, if those still gain over 30), in PBEsol from the ground state's orbitals, and then in each other functional from the last one's. That aims at the state which grows out of the ground state, though where the hole pulls an empty level down, electrons can drift into it. Charges are Bader's, from critic2, and count the hole's own. They're only a rough guide to a shift, since a hole makes its atom's basin swell, and the border between two atoms of one element moves easily. So a species' gain of Bader electrons overstates what the hole draws from the slab, most of all where its atom is bonded to the surface. A bond here is a distance within about 0.4 Å of the sum of two covalent radii.", "scale": "The calculation gives only differences, so each functional is made to match one measured line of each element, which no shift depends on: Se 3d5/2 at 53.1 eV from the Fermi level in 2H-NbSe₂ (as given by Merentsov et al., 2023), with HSE06 made to match r²SCAN on H2Se gas instead; Al 2p3/2 at 72.7 eV from the Fermi level in aluminium (as given by Preobrajenski et al., 2021), with HSE06 made to match r²SCAN on AlCl3 gas instead; O 1s at 539.9 eV in H2O gas (as given by Ozaki et al., 2016). ", "known_errors": "Our lab check was on OH, water and small molecules on oxides, half of them on TiO₂. r²SCAN missed 14 measured shifts between two lines of one element in one sample by 0.30 eV on average, or 11% of their mean size (HSE06 by 0.31 eV and PBEsol by 0.29 eV), and by 1.1 at most, and had the right sign in 14 of the 14 of 0.2 eV or more. It missed 4 distances between lines of unlike elements by 0.34 eV on average, or 0.16% (HSE06 by 0.26 eV and PBEsol by 0.53 eV), and by 0.5 at most. That met our own marks. It had no case like this one, with such a species on this sort of substrate, so these values' errors may be larger. The scale of Se and Al is set in a metallic crystal, and carries over to other materials less well. On such scales r²SCAN's binding energies of gases were off from measurements by -0.1 to +0.1 eV for Sn, -1.2 to -0.3 eV for Ti, -1.1 to -0.3 eV for Cr, +0.3 to +0.4 eV for Fe and +0.2 to +0.9 eV for Co (at most 0.3%), and no other element was tested. A distance between such a line and another element's has that error too, and shifts between like compounds should be surer. On the molecules by which we chose the PAW files, r²SCAN's shifts differed on average from those of all-electron PySCF, whose whole core relaxes, by 0.03 eV for Se (2%; 2 molecules; 0.03 eV in the final-state part alone), 0.15 eV for Al (6%; 6 molecules; 0.09 eV in the final-state part alone) and 0.03 eV for O (2%; 8 molecules; 0.05 eV in the final-state part alone). In tests on a few insulators and semiconductors, a line moved by 0.03 eV on average and 0.16 at most with the holes twice as far apart, at the same coverage (21 holes, in PBEsol); by 0.03 eV on average and 0.10 at most with a thicker slab (9 holes, in PBEsol); by 0.01 eV on average and 0.08 at most with a finer k-mesh (15 holes, in PBEsol); by 0.03 eV on average and 0.13 at most with a cutoff of 600 eV and exact projectors (9 holes, in r²SCAN). Between our thin slabs of one compound, the distance of the substrate's own lines from each other varies by up to about 0.4 eV (0.7 in SrTiO₃). No shift of a surface species from a free molecule was checked against measurements, and such a one also has the error of the face's vacuum level. The lines are for this coverage, and include the field of the species in the other cells. In three PBEsol tests outside metals, a quarter of the coverage moved a line by 0.14 to 0.37 eV, or 14 to 27% of the species' change to the vacuum level. A line also depends on its structure: bonds 0.02 Å shorter moved one molecule's Hf 4f by 0.22 eV.", "substrate": {"about": "Its own lines are of a hole on one atom near the clean slab's middle, which is only 3 Å under its outermost atoms, moved by their initial-state shifts to the mean of that element's atoms there.", "binding_energy_eV": {"Al 2p3/2": {"r²SCAN": 78.69, "HSE06": 78.57, "PBEsol": 78.47}, "O 1s": {"r²SCAN": 535.34, "HSE06": 535.24, "PBEsol": 535.46}}, "electronic_permittivity_in_the_slab's_middle_in_r²SCAN": 3.2, "change_of_the_vacuum_level_from_the_clean_face's_in_r²SCAN_eV": 0.58}, "lines": [{"line": "Se 3d5/2", "atom": "Se1", "which_is": "Se in HSe, bonded to H, and to Al of the surface", "atoms_like_it_with_itself": 1, "bond_lengths_ang": {"H": [1.47], "surface Al": [2.35]}, "height_over_the_clean_face's_outermost_heavy_atom_ang": 2.9, "binding_energy_eV": {"r²SCAN": 59.43, "HSE06": 59.43, "PBEsol": 59.25}, "shifts": [{"from": "free H2Se's Se bonded to 2 H", "eV": {"r²SCAN": -3.05, "HSE06": -3.04, "PBEsol": -2.96}, "initial-state_part_in_r²SCAN_eV": -1.56, "final-state_part_in_r²SCAN_eV": -1.49}], "in_r²SCAN": {"bader_charge_without_and_with_the_hole_e": [-0.68, -0.19], "species'_gain_of_bader_electrons_with_the_hole": 0.16, "correction_for_the_hole's_images_already_included_eV": 2.57}}, {"line": "Al 2p3/2", "atom": "Al2", "which_is": "surface Al bonded to 3 O, and to Se of the species", "atoms_like_it_with_itself": 1, "bond_lengths_ang": {"O": [1.72, 1.72, 1.89], "species Se": [2.35]}, "height_over_the_clean_face's_outermost_heavy_atom_ang": 0.6, "binding_energy_eV": {"r²SCAN": 78.37, "HSE06": 78.3, "PBEsol": 78.26}, "shifts": [{"from": "the substrate's own line", "eV": {"r²SCAN": -0.32, "HSE06": -0.27, "PBEsol": -0.21}, "initial-state_part_in_r²SCAN_eV": -0.44, "final-state_part_in_r²SCAN_eV": 0.12}], "in_r²SCAN": {"bader_charge_without_and_with_the_hole_e": [2.42, 2.61], "correction_for_the_hole's_images_already_included_eV": 2.34}}, {"line": "O 1s", "atom": "O3", "which_is": "surface O bonded to H and 3 Al", "atoms_like_it_with_itself": 1, "bond_lengths_ang": {"H": [0.97], "Al": [1.89, 1.89, 2.07]}, "height_over_the_clean_face's_outermost_heavy_atom_ang": -0.1, "binding_energy_eV": {"r²SCAN": 537.8, "HSE06": 537.72, "PBEsol": 537.77}, "shifts": [{"from": "the substrate's own line", "eV": {"r²SCAN": 2.46, "HSE06": 2.48, "PBEsol": 2.31}, "initial-state_part_in_r²SCAN_eV": 1.81, "final-state_part_in_r²SCAN_eV": 0.65}], "in_r²SCAN": {"bader_charge_without_and_with_the_hole_e": [-1.54, -0.98], "correction_for_the_hole's_images_already_included_eV": 2.24}}], "agreement_of_the_functionals": {"shifts_whose_sign_they_agree_on": 3, "shifts_whose_sign_they_disagree_on": 0, "their_mean_span": "0.12 eV, or 6% of the shifts' mean size"}, "clean_face's_top_atoms'_binding_energies_in_r²SCAN_eV": ["Al bonded to 3 O, 0.0 Å deep: 79.04", "O bonded to 3 Al, 0.1 Å deep: 535.48", "Al bonded to 6 O, 1.0 Å deep: 78.19", "Al bonded to 6 O, 1.3 Å deep: 78.65"], "structure": {"about": "In Å, with z along the outward normal. The atoms with lines are numbered, and the rest of the species and the slab's nearest atoms follow.", "cell_ang": [[12.576, 0.0, 0.0], [-6.288, 10.891, 0.0], [0.0, 0.0, 20.0]], "atoms": ["Se1 0.00 0.00 0.00", "Al2 -0.22 0.20 -2.33", "O3 1.45 -0.43 -2.96", "H 0.80 1.23 0.04", "H 1.85 -0.85 -2.17", "O -0.33 1.75 -3.06", "O -1.32 -0.90 -3.07", "Al 2.64 0.68 -3.93", "Al 1.72 -2.00 -4.28", "O 0.59 -2.87 -3.05", "O 3.11 -2.46 -3.06", "O 2.92 -0.81 -5.16", "O 1.26 1.10 -5.16", "O 2.24 2.17 -3.02", "O 4.13 0.22 -3.03", "O 0.18 -1.51 -5.20", "O -2.97 1.10 -3.03", "Al -1.84 2.19 -3.90", "Al -0.94 -2.43 -3.89", "Al -2.72 -0.38 -4.18", "Al 4.47 -1.43 -3.06", "O -1.59 0.76 -5.21", "Al 0.83 2.70 -4.15", "Al -0.07 0.13 -6.04"]}, "run_times": ["the ground state of a slab in VASP, in PBEsol and then r²SCAN and then HSE06, with its answer to a field (143 atoms): 1,346 s on 16 vCPUs (AMD EPYC).", "a core hole of a slab in VASP, in PBEsol and then r²SCAN and then HSE06, 3 runs (143 atoms): 750 to 978 s each on 16 vCPUs (Intel Xeon)."]}